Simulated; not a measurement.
{"formula": "ScWReO8", "space_group": "P3m1", "property": "refractive index and optical absorption", "method": {"name": "r²SCAN+rVV10 by independent particles, moved to HSE06's gap, without excitons, local fields, phonons or spin–orbit coupling", "program": "dft", "known_error": "In our tests on 54 crystals with direct gaps over 1.2 eV, it missed the refractive index measured below the gap by 3% on average, while Abbe numbers were about a quarter too high, and absorption near the edge was often only half the measured."}, "notes": ["Local fields would lower the index and the absorption most for light polarised perpendicular to its layers. In our tests on four layered semiconductors, that index less the one within the layers was 0.2 to 0.6 too high, so a large birefringence may be half the real one, and a small one many times too small or of the wrong sign. If p, d or f levels of W and Re form a band edge, spin–orbit coupling mixes them, which can brighten a weak or forbidden transition, though not one that parity forbids, and can shrink the spread between polarisations.", "The onsets share the error of HSE06's gap. In our tests on 35 oxides of early transition metals to which it gave over 4 eV, HSE06's gap was always wider than the measured one, mostly an edge of absorption, by 1.0 eV on average.", "The remaining notes are on the crystal's structure and ground state.", "In a wide-gap oxide of Ti, V, Nb, Ta, Mo or W, the gap in r²SCAN+rVV10 is typically 0 to 15% below the measured edge of absorption, by our tests."], "caution": "Some of these results are doubtful; see the notes after them.", "structure": {"cell": {"a": 5.886, "c": 5.735}, "sites": [["Sc", "1a", 0, 0, 0], ["W", "1b", "1/3", "2/3", 0.2828], ["Re", "1c", "2/3", "1/3", 0.6788], ["O", "1b", "1/3", "2/3", 0.5847], ["O", "1c", "2/3", "1/3", 0.3819], ["O", "3d", 0.1672, 0.8328, 0.1837], ["O", "3d", 0.8278, 0.1722, 0.7756]], "relaxed_in": "r²SCAN+rVV10", "starting_structure": "a calculated one, made by putting other elements into a structure from the Materials Project or the Crystallography Open Database and relaxing it with the learned potential PET-OMat"}, "values": {"refractive_index_at_long_wavelengths": 1.94, "electronic_permittivity": 3.75, "refractive_index_at_589_nm": 1.98, "refractive_index_at_589_nm_by_polarisation": {"across c": 1.97, "along c": 2.0}, "birefringence_at_long_wavelengths": 0.022, "birefringence_at_589_nm": 0.023, "abbe_number": 29, "onset_of_direct_absorption_at_1_per_μm_eV": 4.81, "onset_above_band_gap_eV": 0.1, "onset_of_direct_absorption_at_10_per_μm_eV": 5.41, "direct_absorption_at_589_nm_per_μm": 0, "efficiency_of_an_ideal_solar_cell_0.5_μm_thick_by_direct_absorption_percent": 0.0}, "ground_state": {"method": "r²SCAN+rVV10", "program": "dft", "energy_above_hull_meV_per_atom": 5, "magnetic_order": "none"}, "notes_on_the_results": {"notes": ["Every transition is moved up by 1.06 eV, which makes the least direct gap 4.72 eV, as in HSE06. That is also its band gap, to within 0.02 eV.", "The transition across r²SCAN+rVV10's least direct gap, at Γ, is weak: its Kane energy 2|p|²/m is 0.06 eV, as a mean over polarisations (0.00 across c and 0.18 along c). Several states lie at each end, and the Kane energy is summed over those at one end. The first transition at that point whose mean Kane energy is 1 eV or more lies 0.60 eV higher.", "Some polarisation reaches 1 per μm at 4.75 eV, and at 4.86 eV all of them do, a spread of 0.11 eV. By axis, it is first reached at 4.86 eV across c and 4.75 eV along c.", "Up to 12 eV, the mean ε₂, smoothed by 0.1 eV, has peaks of 6.0 at 6.3 eV, 5.4 at 7.1 eV and 4.5 at 10.5 eV.", "Spin–orbit coupling, which is left out, narrows the least direct gap by 0.06 eV, and may move the onsets by as much."]}, "run_times": {"this_property": ["HSE06 single point with band energies (11 atoms, 48 k-points, bands at 3 k-points): 25 s on 16 vCPUs (Intel Xeon).", "r²SCAN+rVV10 single point with independent-particle optics (11 atoms, 5×5×5 k-mesh, 96 bands, k·p interpolation between the k-points): 63 s on 4 vCPUs (Intel Xeon).", "r²SCAN+rVV10 single point with independent-particle optics (11 atoms, 5×5×5 k-mesh, 1 k-point for the optics, 36 empty bands): 28 s on 4 vCPUs (Intel Xeon).", "Together these used 13 vCPU-minutes."]}}